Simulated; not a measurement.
{"formula": "BaZrSe3", "space_group": "Pnma", "property": "Bader charges", "method": {"name": "r²SCAN+rVV10, with Bader's analysis of the density", "program": "our DFT code", "known_error": "In our tests on over 100 crystals, our DFT code's and VASP's mean charges of an element differed by 0.01 e in the median, and by about 0.3 e at most, in perchlorates, where our DFT code's match a calculation with all the electrons."}, "notes": ["A Bader charge is not an oxidation state: in a salt it's usually smaller, and in an alloy it also counts how the atoms share the space.", "Our own script averages the atoms' charges, and gives any maximum of the density on a bond between two like atoms of a non-metal or metalloid to those atoms."], "caution": "The crystal's structure or ground state is in some doubt; see the notes after the results.", "values": {"mean_charges_e": {"Ba": 1.48, "Zr": 2.06, "Se": -1.18}, "mean_basin_volumes_Å3": {"Ba": 27.1, "Zr": 13.4, "Se": 33.4}}, "structure": {"cell": {"a": 7.475, "b": 10.418, "c": 7.222}, "sites": [["Ba", "4c", 0.0668, 0.25, 0.482], ["Zr", "4a", 0, 0, 0], ["Se", "4c", 0.4959, 0.25, 0.5732], ["Se", "8d", 0.2018, 0.5374, 0.6998]], "relaxed_in": "r²SCAN+rVV10", "starting_structure": "a calculated one from the Open Quantum Materials Database"}, "ground_state": {"method": "r²SCAN+rVV10", "program": "our DFT code", "energy_above_hull_meV_per_atom": 27, "magnetic_order": "none"}, "notes_on_the_results": {"notes": ["The remaining notes are on the crystal's structure and ground state.", "The crystal lies 27 meV per atom above another structure of this formula, one from the Materials Project in space group Pnma too but with its atoms arranged differently.", "At its size, the gap in r²SCAN+rVV10 is typically 20 to 40% too narrow, by our tests, and can be under half the real one."]}, "run_times": {"this_property": ["Our DFT code, r²SCAN+rVV10 single point with Bader charges (20 atoms, 72 k-points): 23 s on 16 vCPUs (AMD EPYC)."]}}